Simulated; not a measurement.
{"formula": "Cs2BiCu3F12", "space_group": "R-3m", "property": "magnetic ground state among collinear orders", "method": {"name": "r²SCAN", "program": "dft", "known_error": "On oxides and halides that come out as metals without a U in our tests, it told rightly whether a magnet has a net moment or is an antiferromagnet in 25 of 44, and gave moments to 32 of 38 that have no magnetic order. Its competing phases and elements may have used any of our builds. Put on one zero, their energies agreed within 0.13 meV per atom in nine of ten, but about one magnetic run in fifty ended in another state."}, "notes": ["The moments are spins alone, and a site's is that within a sphere whose radius is about 0.4 of its atom's shortest bond.", "A label such as F1 counts that element's sites, in the structure's order.", "The values with spin–orbit coupling rest on a further run, with no atom moved and the spins started along c. All the others leave it out.", "Without a U, r²SCAN can turn an insulating oxide or halide with moments into a metal.", "r²SCAN can give a metal moments that are too large, or that the real one lacks, and can choose the wrong order."], "caution": "Some of these results are doubtful; see the notes after them.", "values": {"magnetic_order": "ferromagnetic", "kind_of_order_is_decided_in_this_method": false, "net_moment_μB_per_formula_unit": 4.0, "magnetisation_T": 0.16, "site_moments_μB": {"Cu": 0.96, "F1": 0.11, "F2": 0.07}, "spin_polarisation_at_fermi_level_percent": -100, "whole_band_gap_of_the_insulating_spin_eV": 3.5, "with_spin_orbit": {"sizes_of_spin_moments_μB": {"Cu": 0.96}, "net_spin_moment_μB_per_formula_unit": 3.99}, "without_it_on_the_same_k_points": {"sizes_of_spin_moments_μB": {"Cu": 0.96}, "net_spin_moment_μB_per_formula_unit": 4.0}, "list_of_orders": [{"order": "spins opposed in none of the Cu–Cu pairs at 3.77 Å and all at 6.26 Å", "energy_meV_per_magnetic_atom": -0.3}, {"order": "parallel spins", "energy_meV_per_magnetic_atom": 0}, {"order": "spins opposed in 1/3 of the Cu–Cu pairs at 3.77 Å and 2/3 at 6.26 Å", "energy_meV_per_magnetic_atom": 14.3}, {"order": "spins opposed in 1/3 of the Cu–Cu pairs at 3.77 Å and 5/6 at 6.26 Å", "energy_meV_per_magnetic_atom": 14.4}]}, "structure": {"cell": {"a": 7.543, "c": 17.614}, "sites": [["Cs", "6c", 0, 0, 0.3917], ["Bi", "3a", 0, 0, 0], ["Cu", "9d", 0.5, 0, 0.5], ["F", "18h", 0.1261, 0.8739, 0.1672], ["F", "18h", 0.1572, 0.8428, 0.9422]], "relaxed_in": "r²SCAN", "starting_structure": "a calculated one from the Alexandria database"}, "ground_state": {"method": "r²SCAN", "program": "dft", "energy_above_hull_meV_per_atom": 29}, "notes_on_the_results": {"notes": ["By their coarse meshes of k-points, the list's energies can be several meV off.", "The polarisation is averaged over about 0.1 eV, and is negative since it favours the minority spin.", "The magnetic order is undecided, since the lowest states are too close to rank with confidence. One of them has opposed spins and no net moment, and the values are for another. The pairs that F bridges at over 140° are Cu–F–Cu at 3.77 Å (147°).", "No state is clearly lower than this one, of those found from nine collinear starts. The list's distances and energies, per Cu, are from rougher runs with fewer k-points, on the structure relaxed from parallel spins. With the full k-points, and relaxed only where that promised a gain, the best other state lies 0.2 meV per Cu lower. That is so slight that parallel spins are shown by convention. The list leaves out further states, from +44 up.", "It is a half-metal, with its gap in the majority spin."]}}